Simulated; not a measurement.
{"formula": "KTl2CrCl6", "space_group": "P2_1/c", "property": "magnetic ground state among collinear orders", "method": {"name": "r²SCAN+U+rVV10 (U = 1 eV on Cr)", "program": "dft", "known_error": "On oxides and halides with a U in our tests, it told rightly whether a magnet has a net moment or is an antiferromagnet in 158 of 184, missed measured ordered moments by 0.3 μB on average, and gave an order to 10 of 11 that really have none. Its competing phases and elements may have used any of our builds. Put on one zero, their energies agreed within 0.13 meV per atom in nine of ten, but about one magnetic run in fifty ended in another state."}, "notes": ["The moments are spins alone, and a site's is that within a sphere whose radius is about 0.4 of its atom's shortest bond.", "The values with spin–orbit coupling rest on a further run, with no atom moved and the spins started along c. All the others leave it out.", "In our tests on five chlorides and bromides, the gap in r²SCAN with a U was up to 1.5 eV too narrow."], "caution": "Some of these results are doubtful; see the notes after them.", "values": {"magnetic_order": "ferromagnetic", "kind_of_order_is_decided_in_this_method": false, "net_moment_μB_per_formula_unit": 3.0, "magnetisation_T": 0.13, "site_moments_μB": {"Cr": 2.73}, "with_spin_orbit": {"sizes_of_spin_moments_μB": {"Cr": 2.73}, "net_spin_moment_μB_per_formula_unit": 3.0}, "without_it_on_the_same_k_points": {"sizes_of_spin_moments_μB": {"Cr": 2.73}, "net_spin_moment_μB_per_formula_unit": 3.0}}, "structure": {"cell": {"a": 6.846, "b": 7.754, "c": 12.205, "beta": 122.21}, "sites": [["K", "2a", 0, 0, 0], ["Tl", "4e", 0.2151, 0.0758, 0.7486], ["Cr", "2d", 0.5, 0, 0.5], ["Cl", "4e", 0.1776, 0.1565, 0.4685], ["Cl", "4e", 0.2933, 0.738, 0.4511], ["Cl", "4e", 0.37, 0.0329, 0.2792]], "relaxed_in": "r²SCAN+U+rVV10 (U = 1 eV on Cr)", "starting_structure": "a calculated one from the Alexandria database"}, "ground_state": {"method": "r²SCAN+U+rVV10", "program": "dft", "energy_above_hull_meV_per_atom": 23}, "notes_on_the_results": {"notes": ["The lowest orders that were compared lie within 1 meV per magnetic atom of each other, so in this method the crystal would order only below about 10 K, if at all, unless other pairs of spins couple more strongly.", "The magnetic order is undecided, since the lowest states are too close to rank with confidence. One of them has opposed spins and no net moment, and the values are for another.", "This is the lowest state found from seven collinear starts. The gap depends on the order: in r²SCAN+U+rVV10 and on the same k-points, another state, with opposed spins and no net moment, has a gap that is 0.11 eV wider."]}}